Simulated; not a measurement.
{"series": "A free film of a compound in the phase polar orthorhombic (Pca2₁) with (100) faces, 6 layers of cations thick, at +1.5% biaxial strain, bare", "what_changes": "the compound", "about": "These values are gathered from the members' own records, and the series may have further members that aren't given here. A pair of members is compared in the methods that have both. The methods disagree on it if two put it in opposite orders, each by more than any stated margin, and it's otherwise too close to tell if one is within that margin. Signs are counted likewise. A percentage is null where the mean size is within the margin. Agreement between methods doesn't show that they're right.", "quantities": [{"quantity": "the mean surface energy of its two faces, in J/m²", "methods_and_checks": ["Single points, in VASP unless another code is named, on r²SCAN+rVV10 structures that the learned potential PET-MAD searched, at 0 K with static nuclei. One-shot HSE06 is HSE06's energy and levels on r²SCAN+rVV10's orbitals, without self-consistency. r²SCAN+rVV10's bare surface energies, as means over Wulff shapes, against 17 measured on oxides, nearly all by calorimetry on powders: 28% off on average (our mark is 25%), and 7 are too large in size; the changes between them are 79% off (mark 50%), and 37 of 49 go the right way. This missed our marks. The measurements disagree too: monoclinic ZrO2 has 3.45 J/m² by its heat of solution (Radha et al., 2009), and 1.93 by that of adsorbing water (Drazin and Castro, 2015). r²SCAN+rVV10's shifts of the outer atoms, against 18 from diffraction on TiO2, Al2O3, MgO and ZnO: 64% off on average (our mark is 40%), and 12 are too large in size; 16 of 18 have the right sign. This missed our marks. A search with twice the effort, from another seed, found a lower form, by over 0.02 J/m², in 0 of 40 bare films that keep their phase. The largest gain was 0.00 J/m², or 0% of their mean surface energy. The records give the forms so found, but a film with no such start may have missed as much."], "members": [{"member": "HfO2", "note": "A film that we count as having left this phase is 0.18 J/m² lower in r²SCAN+rVV10. Any faces with which it leaves its phase are passed over, so its faces needn't be those that it has at other thicknesses.", "r²SCAN+rVV10": 1.965, "r²SCAN": 1.688, "PBEsol": 1.622, "LDA": 1.896, "one-shot HSE06": 1.523, "HSE06": 1.518}, {"member": "ZrO2", "note": "A film that we count as having left this phase is 0.13 J/m² lower in r²SCAN+rVV10. Any faces with which it leaves its phase are passed over, so its faces needn't be those that it has at other thicknesses.", "r²SCAN+rVV10": 1.743, "r²SCAN": 1.49, "PBEsol": 1.444, "LDA": 1.718, "one-shot HSE06": 1.366, "HSE06": 1.367, "PBEsol in Quantum ESPRESSO": 1.457}, {"member": "Hf0.5Zr0.5O2", "note": "A film that we count as having left this phase is 0.15 J/m² lower in r²SCAN+rVV10. Any faces with which it leaves its phase are passed over, so its faces needn't be those that it has at other thicknesses.", "r²SCAN+rVV10": 1.851, "r²SCAN": 1.587, "PBEsol": 1.531, "LDA": 1.806, "one-shot HSE06": 1.443, "HSE06": 1.441}], "agreement": {"margin": 0.02, "all methods": {"on_each_member's_sign": {"agree": 3, "disagree": 0}, "on_each_pair's_order": {"agree": 3, "disagree": 0}}, "r²SCAN against r²SCAN+rVV10": {"on_each_member's_sign": {"agree": 3, "disagree": 0}, "on_each_pair's_order": {"agree": 3, "disagree": 0}, "mean_difference": -0.265, "mean_absolute_difference_as_percent_of_the_mean_size": 14.3, "mean_absolute_difference_in_changes_between_members_as_percent_of_their_mean_size": 10.8}, "PBEsol against r²SCAN+rVV10": {"on_each_member's_sign": {"agree": 3, "disagree": 0}, "on_each_pair's_order": {"agree": 3, "disagree": 0}, "mean_difference": -0.321, "mean_absolute_difference_as_percent_of_the_mean_size": 17.3, "mean_absolute_difference_in_changes_between_members_as_percent_of_their_mean_size": 19.8}, "LDA against r²SCAN+rVV10": {"on_each_member's_sign": {"agree": 3, "disagree": 0}, "on_each_pair's_order": {"agree": 3, "disagree": 0}, "mean_difference": -0.0463, "mean_absolute_difference_as_percent_of_the_mean_size": 2.5, "mean_absolute_difference_in_changes_between_members_as_percent_of_their_mean_size": 19.8}, "one-shot HSE06 against r²SCAN+rVV10": {"on_each_member's_sign": {"agree": 3, "disagree": 0}, "on_each_pair's_order": {"agree": 3, "disagree": 0}, "mean_difference": -0.409, "mean_absolute_difference_as_percent_of_the_mean_size": 22.1, "mean_absolute_difference_in_changes_between_members_as_percent_of_their_mean_size": 29.3}, "HSE06 against r²SCAN+rVV10": {"on_each_member's_sign": {"agree": 3, "disagree": 0}, "on_each_pair's_order": {"agree": 3, "disagree": 0}, "mean_difference": -0.411, "mean_absolute_difference_as_percent_of_the_mean_size": 22.2, "mean_absolute_difference_in_changes_between_members_as_percent_of_their_mean_size": 32.0}}}, {"quantity": "the film's energy over the compound's usual crystal, in meV per cation", "methods_and_checks": ["Single points, in VASP unless another code is named, on r²SCAN+rVV10 structures that the learned potential PET-MAD searched, at 0 K with static nuclei. One-shot HSE06 is HSE06's energy and levels on r²SCAN+rVV10's orbitals, without self-consistency. r²SCAN+rVV10's bare surface energies, as means over Wulff shapes, against 17 measured on oxides, nearly all by calorimetry on powders: 28% off on average (our mark is 25%), and 7 are too large in size; the changes between them are 79% off (mark 50%), and 37 of 49 go the right way. This missed our marks. The measurements disagree too: monoclinic ZrO2 has 3.45 J/m² by its heat of solution (Radha et al., 2009), and 1.93 by that of adsorbing water (Drazin and Castro, 2015). r²SCAN+rVV10's shifts of the outer atoms, against 18 from diffraction on TiO2, Al2O3, MgO and ZnO: 64% off on average (our mark is 40%), and 12 are too large in size; 16 of 18 have the right sign. This missed our marks. A search with twice the effort, from another seed, found a lower form, by over 0.02 J/m², in 0 of 40 bare films that keep their phase. The largest gain was 0.00 J/m², or 0% of their mean surface energy. The records give the forms so found, but a film with no such start may have missed as much."], "members": [{"member": "HfO2", "note": "A film that we count as having left this phase is 0.18 J/m² lower in r²SCAN+rVV10. Any faces with which it leaves its phase are passed over, so its faces needn't be those that it has at other thicknesses.", "r²SCAN+rVV10": 598.3, "r²SCAN": 533.3, "PBEsol": 518.6, "LDA": 602.7, "one-shot HSE06": 503.2, "HSE06": 502.4}, {"member": "ZrO2", "note": "A film that we count as having left this phase is 0.13 J/m² lower in r²SCAN+rVV10. Any faces with which it leaves its phase are passed over, so its faces needn't be those that it has at other thicknesses.", "r²SCAN+rVV10": 535.6, "r²SCAN": 475.1, "PBEsol": 476.1, "LDA": 558.3, "one-shot HSE06": 463.2, "HSE06": 463.4}, {"member": "Hf0.5Zr0.5O2", "note": "A film that we count as having left this phase is 0.15 J/m² lower in r²SCAN+rVV10. Any faces with which it leaves its phase are passed over, so its faces needn't be those that it has at other thicknesses.", "r²SCAN+rVV10": 565.6, "r²SCAN": 502.8, "PBEsol": 496.5, "LDA": 579.6, "one-shot HSE06": 482.3, "HSE06": 481.9}], "agreement": {"margin": 3.0, "all methods": {"on_each_member's_sign": {"agree": 3, "disagree": 0}, "on_each_pair's_order": {"agree": 3, "disagree": 0}}, "r²SCAN against r²SCAN+rVV10": {"on_each_member's_sign": {"agree": 3, "disagree": 0}, "on_each_pair's_order": {"agree": 3, "disagree": 0}, "mean_difference": -62.8, "mean_absolute_difference_as_percent_of_the_mean_size": 11.1, "mean_absolute_difference_in_changes_between_members_as_percent_of_their_mean_size": 7.2}, "PBEsol against r²SCAN+rVV10": {"on_each_member's_sign": {"agree": 3, "disagree": 0}, "on_each_pair's_order": {"agree": 3, "disagree": 0}, "mean_difference": -69.4, "mean_absolute_difference_as_percent_of_the_mean_size": 12.3, "mean_absolute_difference_in_changes_between_members_as_percent_of_their_mean_size": 32.2}, "LDA against r²SCAN+rVV10": {"on_each_member's_sign": {"agree": 3, "disagree": 0}, "on_each_pair's_order": {"agree": 3, "disagree": 0}, "mean_difference": 13.7, "mean_absolute_difference_as_percent_of_the_mean_size": 2.4, "mean_absolute_difference_in_changes_between_members_as_percent_of_their_mean_size": 29.2}, "one-shot HSE06 against r²SCAN+rVV10": {"on_each_member's_sign": {"agree": 3, "disagree": 0}, "on_each_pair's_order": {"agree": 3, "disagree": 0}, "mean_difference": -83.6, "mean_absolute_difference_as_percent_of_the_mean_size": 14.8, "mean_absolute_difference_in_changes_between_members_as_percent_of_their_mean_size": 36.2}, "HSE06 against r²SCAN+rVV10": {"on_each_member's_sign": {"agree": 3, "disagree": 0}, "on_each_pair's_order": {"agree": 3, "disagree": 0}, "mean_difference": -83.9, "mean_absolute_difference_as_percent_of_the_mean_size": 14.8, "mean_absolute_difference_in_changes_between_members_as_percent_of_their_mean_size": 37.8}}}, {"quantity": "the film's gap, in eV", "methods_and_checks": ["Single points, in VASP unless another code is named, on r²SCAN+rVV10 structures that the learned potential PET-MAD searched, at 0 K with static nuclei. One-shot HSE06 is HSE06's energy and levels on r²SCAN+rVV10's orbitals, without self-consistency. The crystals' ionisation energies in HSE06, one-shot or self-consistent, against 9 from photoemission on oxides and GaN: 7% off on average (our mark is 10%), and 3 are too large in size; the changes between them are 71% off (mark 50%), and 24 of 27 go the right way. This missed our marks. A search with twice the effort, from another seed, found a lower form, by over 0.02 J/m², in 0 of 40 bare films that keep their phase. The largest gain was 0.00 J/m², or 0% of their mean surface energy. The records give the forms so found, but a film with no such start may have missed as much. One-shot gaps are wider than self-consistent ones by 10% in TiO2, 32% in CeO2, and within 5% of them in our other compounds that had both."], "members": [{"member": "HfO2", "note": "A film that we count as having left this phase is 0.18 J/m² lower in r²SCAN+rVV10. Any faces with which it leaves its phase are passed over, so its faces needn't be those that it has at other thicknesses.", "r²SCAN+rVV10": 4.22, "one-shot HSE06": 5.47, "HSE06": 5.35}, {"member": "ZrO2", "note": "A film that we count as having left this phase is 0.13 J/m² lower in r²SCAN+rVV10. Any faces with which it leaves its phase are passed over, so its faces needn't be those that it has at other thicknesses.", "r²SCAN+rVV10": 3.91, "one-shot HSE06": 5.11, "HSE06": 4.99}, {"member": "Hf0.5Zr0.5O2", "note": "A film that we count as having left this phase is 0.15 J/m² lower in r²SCAN+rVV10. Any faces with which it leaves its phase are passed over, so its faces needn't be those that it has at other thicknesses.", "r²SCAN+rVV10": 3.83, "one-shot HSE06": 5.07, "HSE06": 4.95}], "agreement": {"margin": 0.05, "all methods": {"on_each_member's_sign": {"agree": 3, "disagree": 0}, "on_each_pair's_order": {"agree": 2, "disagree": 0, "too_close_to_tell": 1}}, "one-shot HSE06 against r²SCAN+rVV10": {"on_each_member's_sign": {"agree": 3, "disagree": 0}, "on_each_pair's_order": {"agree": 2, "disagree": 0, "too_close_to_tell": 1}, "mean_difference": 1.23, "mean_absolute_difference_as_percent_of_the_mean_size": 30.9, "mean_absolute_difference_in_changes_between_members_as_percent_of_their_mean_size": 12.8}, "HSE06 against r²SCAN+rVV10": {"on_each_member's_sign": {"agree": 3, "disagree": 0}, "on_each_pair's_order": {"agree": 2, "disagree": 0, "too_close_to_tell": 1}, "mean_difference": 1.11, "mean_absolute_difference_as_percent_of_the_mean_size": 27.8, "mean_absolute_difference_in_changes_between_members_as_percent_of_their_mean_size": 12.8}}}, {"quantity": "the crystal's ionisation energy through the film's faces, as their mean, in eV", "methods_and_checks": ["Single points, in VASP unless another code is named, on r²SCAN+rVV10 structures that the learned potential PET-MAD searched, at 0 K with static nuclei. One-shot HSE06 is HSE06's energy and levels on r²SCAN+rVV10's orbitals, without self-consistency. The crystals' ionisation energies in HSE06, one-shot or self-consistent, against 9 from photoemission on oxides and GaN: 7% off on average (our mark is 10%), and 3 are too large in size; the changes between them are 71% off (mark 50%), and 24 of 27 go the right way. This missed our marks. A search with twice the effort, from another seed, found a lower form, by over 0.02 J/m², in 0 of 40 bare films that keep their phase. The largest gain was 0.00 J/m², or 0% of their mean surface energy. The records give the forms so found, but a film with no such start may have missed as much. One-shot gaps are wider than self-consistent ones by 10% in TiO2, 32% in CeO2, and within 5% of them in our other compounds that had both."], "members": [{"member": "HfO2", "note": "A film that we count as having left this phase is 0.18 J/m² lower in r²SCAN+rVV10. Any faces with which it leaves its phase are passed over, so its faces needn't be those that it has at other thicknesses.", "r²SCAN+rVV10": 7.94, "one-shot HSE06": 8.7, "HSE06": 8.69}, {"member": "ZrO2", "note": "A film that we count as having left this phase is 0.13 J/m² lower in r²SCAN+rVV10. Any faces with which it leaves its phase are passed over, so its faces needn't be those that it has at other thicknesses.", "r²SCAN+rVV10": 7.69, "one-shot HSE06": 8.43, "HSE06": 8.44}, {"member": "Hf0.5Zr0.5O2", "note": "A film that we count as having left this phase is 0.15 J/m² lower in r²SCAN+rVV10. Any faces with which it leaves its phase are passed over, so its faces needn't be those that it has at other thicknesses.", "r²SCAN+rVV10": 7.78, "one-shot HSE06": 8.53, "HSE06": 8.53}], "agreement": {"margin": 0.05, "all methods": {"on_each_member's_sign": {"agree": 3, "disagree": 0}, "on_each_pair's_order": {"agree": 3, "disagree": 0}}, "one-shot HSE06 against r²SCAN+rVV10": {"on_each_member's_sign": {"agree": 3, "disagree": 0}, "on_each_pair's_order": {"agree": 3, "disagree": 0}, "mean_difference": 0.75, "mean_absolute_difference_as_percent_of_the_mean_size": 9.6, "mean_absolute_difference_in_changes_between_members_as_percent_of_their_mean_size": 8.0}, "HSE06 against r²SCAN+rVV10": {"on_each_member's_sign": {"agree": 3, "disagree": 0}, "on_each_pair's_order": {"agree": 3, "disagree": 0}, "mean_difference": 0.75, "mean_absolute_difference_as_percent_of_the_mean_size": 9.6, "mean_absolute_difference_in_changes_between_members_as_percent_of_their_mean_size": 0.0}}}, {"quantity": "the mean surface stress, in N/m", "methods_and_checks": ["Single points, in VASP unless another code is named, on r²SCAN+rVV10 structures that the learned potential PET-MAD searched, at 0 K with static nuclei. One-shot HSE06 is HSE06's energy and levels on r²SCAN+rVV10's orbitals, without self-consistency. It hasn't been checked against measurements. A search with twice the effort, from another seed, found a lower form, by over 0.02 J/m², in 0 of 40 bare films that keep their phase. The largest gain was 0.00 J/m², or 0% of their mean surface energy. The records give the forms so found, but a film with no such start may have missed as much."], "members": [{"member": "HfO2", "note": "A film that we count as having left this phase is 0.18 J/m² lower in r²SCAN+rVV10. Any faces with which it leaves its phase are passed over, so its faces needn't be those that it has at other thicknesses.", "r²SCAN+rVV10": 1.29}, {"member": "ZrO2", "note": "A film that we count as having left this phase is 0.13 J/m² lower in r²SCAN+rVV10. Any faces with which it leaves its phase are passed over, so its faces needn't be those that it has at other thicknesses.", "r²SCAN+rVV10": 1.03}, {"member": "Hf0.5Zr0.5O2", "note": "A film that we count as having left this phase is 0.15 J/m² lower in r²SCAN+rVV10. Any faces with which it leaves its phase are passed over, so its faces needn't be those that it has at other thicknesses.", "r²SCAN+rVV10": 1.16}]}, {"quantity": "the polar shift in the film's middle, as a percentage of the crystal's", "methods_and_checks": ["Single points, in VASP unless another code is named, on r²SCAN+rVV10 structures that the learned potential PET-MAD searched, at 0 K with static nuclei. One-shot HSE06 is HSE06's energy and levels on r²SCAN+rVV10's orbitals, without self-consistency. It hasn't been checked against measurements. A search with twice the effort, from another seed, found a lower form, by over 0.02 J/m², in 0 of 40 bare films that keep their phase. The largest gain was 0.00 J/m², or 0% of their mean surface energy. The records give the forms so found, but a film with no such start may have missed as much."], "members": [{"member": "HfO2", "note": "A film that we count as having left this phase is 0.18 J/m² lower in r²SCAN+rVV10. Any faces with which it leaves its phase are passed over, so its faces needn't be those that it has at other thicknesses.", "r²SCAN+rVV10": 85.0}, {"member": "ZrO2", "note": "A film that we count as having left this phase is 0.13 J/m² lower in r²SCAN+rVV10. Any faces with which it leaves its phase are passed over, so its faces needn't be those that it has at other thicknesses.", "r²SCAN+rVV10": 78.0}, {"member": "Hf0.5Zr0.5O2", "note": "A film that we count as having left this phase is 0.15 J/m² lower in r²SCAN+rVV10. Any faces with which it leaves its phase are passed over, so its faces needn't be those that it has at other thicknesses.", "r²SCAN+rVV10": 82.0}]}]}